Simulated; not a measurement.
{"material": "amorphous Ta₀.₇Er₀.₃O₂.₂ on 4H-SiC", "family": "amorphous insulators on GaN and silicon carbide", "design": {"channel": "4H-SiC", "host": "Ta", "guest": "Er", "share": 0.3, "nitrogen": 0}, "what": "one cell of amorphous Ta₀.₇Er₀.₃O₂.₂", "formula": "Er9Ta21O66", "method": "Quenched from the melt with the learned potential PET-MAD, which also gave the vibrations, and relaxed with its cell in r²SCAN (our DFT code). The gap with vibrations is from one snapshot, so its difference from the gap at rest is noisy. A gap is at Γ. It passes over one filled level for every 20 anions, and up to as many empty ones that are spread over fewer than ten atoms. The optical permittivity is from r²SCAN in VASP.", "check_against_measurements": {"summary": "Barriers for holes were compared with 18 photoemission values from three groups, mostly of simple oxides on GaN. A change of insulator within one group's values was 0.63 eV off, against 1.03 eV for predicting no change, but among the metal oxides alone it was hardly better than predicting no change. Barriers for electrons failed the same check (1.6 eV off, no better than no change), and oxynitrides, the interface's own dipole and the other properties are unchecked.", "properties": {"barrier for holes": {"bar": "missed, with an error in a change of 0.63 eV, where 0.5 was allowed and predicting no change gives 1.03", "least_change_taken_as_resolved": "0.65 eV"}}, "failed": {"barrier for electrons": "an error in a change of 1.63 eV, against a bar of 0.50 and 1.60 for predicting no change"}}, "known_limit": "Against 12 measured cases on GaN and SiC, ten of this method's conduction edges were within about 0.8 eV, as often high as low. MgO's was about 3 eV too low, and that of an oxide of Al and Ti 1.5 eV too high. So a change in the barrier for electrons between insulators was no better than predicting none. Where our DFT code holds a lanthanide's 4f shell in the core, it uses pslibrary's PAW files with an added f projector. That projector was set by agreement with VASP, so a repeat in VASP isn't wholly independent.", "caveats": ["The learned potential treated Er as Y. DFT has Er with its 4f shell in the core, so the edges leave out any 4f levels.", "By our own rule, a cell is partly crystallised if its cations' strongest Bragg peak is over half a perfect crystal's. Glassy ones have 0.15 to 0.4 of it, and some lie between.", "The hybrid's gaps of these glasses can miss those of real films by about 2 eV either way. Silica's is 9.9 eV against a measured 8.9 (Afanas'ev and Stesmans, 2000), and MgO's barriers on GaN are 2.3 eV for holes and 0.1 for electrons, against a measured 1.2 and 2.8 (Supardan and colleagues, 2019)."], "quench_ps": 13.8, "partly_crystallised": false, "density_g_cm3": 7.831, "optical_permittivity_zz": 4.016, "gap_ev": {"r2scan": 4.095, "hse06": 5.164, "dielectric_dependent_pbe0": 5.923, "dielectric_dependent_pbe0_with_vibrations": 5.613}, "cations": {"Er": {"anions_around": 6.444, "median_bond_angstrom": 2.251}, "Ta": {"anions_around": 5.571, "median_bond_angstrom": 1.964}}, "largest_force_left_ev_angstrom": 0.026, "structure_from_learned_potential": {"lattice_angstrom": [[11.28, 0.0, 0.0], [0.0, 11.28, 0.0], [0.0, 0.0, 11.28]], "sites_fractional": [["O", 0.7696, 0.1908, 0.0793], ["Ta", 0.4222, 0.434, 0.3729], ["O", 0.5874, 0.7026, 0.7601], ["O", 0.2561, 0.4418, 0.014], ["Ta", 0.9382, 0.4883, 0.2658], ["Ta", 0.3828, 0.8356, 0.4051], ["O", 0.9504, 0.5887, 0.4044], ["O", 0.0267, 0.5094, 0.9276], ["O", 0.2692, 0.3331, 0.3786], ["O", 0.3323, 0.5525, 0.4542], ["Ta", 0.6723, 0.0345, 0.0494], ["O", 0.5242, 0.7896, 0.3299], ["Ta", 0.8655, 0.5384, 0.8844], ["O", 0.4977, 0.4077, 0.0165], ["O", 0.4598, 0.9384, 0.7163], ["Er", 0.0576, 0.9994, 0.3348], ["Ta", 0.9282, 0.846, 0.5651], ["O", 0.224, 0.4731, 0.7757], ["Ta", 0.5734, 0.3182, 0.6451], ["O", 0.1992, 0.0718, 0.5404], ["O", 0.9172, 0.129, 0.6707], ["Er", 0.8014, 0.5443, 0.5363], ["O", 0.5799, 0.482, 0.3808], ["O", 0.3877, 0.9947, 0.3987], ["O", 0.995, 0.0795, 0.1738], ["O", 0.8054, 0.9508, 0.0885], ["O", 0.1813, 0.0046, 0.8135], ["O", 0.4107, 0.5678, 0.6825], ["O", 0.0073, 0.2034, 0.4462], ["O", 0.3635, 0.472, 0.2171], ["Er", 0.4, 0.1116, 0.2416], ["O", 0.2641, 0.2593, 0.8537], ["O", 0.6814, 0.294, 0.5132], ["O", 0.3509, 0.785, 0.5534], ["O", 0.1958, 0.1406, 0.3073], ["O", 0.2043, 0.759, 0.7852], ["O", 0.0157, 0.3182, 0.7844], ["O", 0.2813, 0.953, 0.1489], ["O", 0.6663, 0.015, 0.8784], ["Ta", 0.8795, 0.2192, 0.7964], ["Er", 0.3942, 0.7592, 0.7385], ["Er", 0.1426, 0.6312, 0.413], ["O", 0.2354, 0.2933, 0.6106], ["O", 0.0655, 0.7996, 0.4955], ["O", 0.1427, 0.5238, 0.5679], ["Ta", 0.1696, 0.2139, 0.4648], ["O", 0.1089, 0.5029, 0.2622], ["Ta", 0.3887, 0.5464, 0.056], ["Ta", 0.4127, 0.2598, 0.9408], ["O", 0.5839, 0.2115, 0.9856], ["O", 0.4278, 0.6079, 0.9043], ["O", 0.4916, 0.3629, 0.7944], ["O", 0.0871, 0.2761, 0.0212], ["O", 0.6812, 0.5039, 0.9117], ["O", 0.442, 0.3753, 0.5486], ["Ta", 0.6714, 0.3221, 0.3329], ["Er", 0.1968, 0.3416, 0.1846], ["O", 0.0522, 0.8269, 0.2272], ["O", 0.6886, 0.3899, 0.1707], ["O", 0.861, 0.6955, 0.924], ["Er", 0.8117, 0.1353, 0.5069], ["O", 0.3449, 0.2249, 0.0906], ["O", 0.289, 0.6871, 0.0869], ["O", 0.8138, 0.7341, 0.5529], ["O", 0.7097, 0.2401, 0.7478], ["O", 0.5664, 0.0551, 0.1737], ["Er", 0.8973, 0.7793, 0.0968], ["O", 0.7505, 0.1819, 0.3264], ["O", 0.926, 0.125, 0.9223], ["O", 0.0878, 0.8349, 0.0012], ["O", 0.9014, 0.9686, 0.4546], ["O", 0.8962, 0.5782, 0.1395], ["O", 0.6919, 0.0157, 0.6167], ["Ta", 0.5834, 0.0431, 0.7352], ["O", 0.6423, 0.4811, 0.6571], ["Ta", 0.2855, 0.4637, 0.6173], ["O", 0.2576, 0.7747, 0.3112], ["Ta", 0.1008, 0.869, 0.8339], ["O", 0.961, 0.3264, 0.2018], ["O", 0.4397, 0.1192, 0.857], ["O", 0.4947, 0.1659, 0.6445], ["O", 0.8687, 0.53, 0.7236], ["Ta", 0.5545, 0.5507, 0.7915], ["Ta", 0.5949, 0.7603, 0.1782], ["Ta", 0.1991, 0.8178, 0.1406], ["Ta", 0.9426, 0.201, 0.0847], ["O", 0.9689, 0.8697, 0.7286], ["Er", 0.2987, 0.1226, 0.7103], ["O", 0.5028, 0.275, 0.3202], ["O", 0.8089, 0.4258, 0.371], ["O", 0.8357, 0.3564, 0.9422], ["O", 0.7481, 0.7428, 0.2154], ["Ta", 0.1362, 0.386, 0.8857], ["O", 0.5871, 0.865, 0.0547], ["Ta", 0.6739, 0.349, 0.0149], ["O", 0.5304, 0.6181, 0.1282]]}, "structure_after_r2scan": {"lattice_angstrom": [[10.786, -0.631, -0.124], [-0.631, 11.058, 0.616], [-0.124, 0.616, 11.382]], "sites_fractional": [["O", 0.7906, 0.1521, 0.163], ["Ta", 0.4349, 0.4214, 0.3571], ["O", 0.6378, 0.7356, 0.6897], ["O", 0.2633, 0.4837, 0.0003], ["Ta", 0.9192, 0.465, 0.2186], ["Ta", 0.4046, 0.8258, 0.411], ["O", 0.9243, 0.5565, 0.348], ["O", 0.0445, 0.5459, 0.9163], ["O", 0.2822, 0.2863, 0.3448], ["O", 0.3232, 0.5277, 0.4221], ["Ta", 0.6661, 0.0087, 0.1011], ["O", 0.5498, 0.7493, 0.4041], ["Ta", 0.8853, 0.5945, 0.8774], ["O", 0.5045, 0.4403, 0.0157], ["O", 0.4209, 0.9092, 0.7748], ["Er", 0.0259, 0.9476, 0.3487], ["Ta", 0.9108, 0.7674, 0.5698], ["O", 0.223, 0.5258, 0.7442], ["Ta", 0.5761, 0.3155, 0.6549], ["O", 0.2143, 0.055, 0.592], ["O", 0.9063, 0.162, 0.688], ["Er", 0.7564, 0.4828, 0.4628], ["O", 0.5935, 0.5301, 0.3456], ["O", 0.4428, 0.9885, 0.3909], ["O", 0.0386, 0.0606, 0.1733], ["O", 0.8149, 0.94, 0.0987], ["O", 0.1078, 0.0368, 0.8311], ["O", 0.4228, 0.5777, 0.6471], ["O", 0.0075, 0.1247, 0.4521], ["O", 0.3791, 0.4878, 0.2051], ["Er", 0.3779, 0.1214, 0.2543], ["O", 0.2698, 0.3055, 0.8481], ["O", 0.6979, 0.2995, 0.5495], ["O", 0.3203, 0.7801, 0.5475], ["O", 0.2058, 0.0525, 0.3594], ["O", 0.1543, 0.7923, 0.772], ["O", 0.0127, 0.3562, 0.778], ["O", 0.3069, 0.9794, 0.1361], ["O", 0.6127, 0.0009, 0.9455], ["Ta", 0.8617, 0.2448, 0.8039], ["Er", 0.3285, 0.734, 0.7328], ["Er", 0.125, 0.6315, 0.3729], ["O", 0.2205, 0.2939, 0.5925], ["O", 0.0519, 0.7728, 0.4773], ["O", 0.1287, 0.5187, 0.5369], ["Ta", 0.1761, 0.1639, 0.4707], ["O", 0.0996, 0.5164, 0.2222], ["Ta", 0.4153, 0.5906, 0.0339], ["Ta", 0.4157, 0.276, 0.9476], ["O", 0.5967, 0.2443, 0.9883], ["O", 0.4537, 0.6393, 0.8724], ["O", 0.5129, 0.3794, 0.8041], ["O", 0.0876, 0.2928, 0.0098], ["O", 0.6958, 0.5676, 0.8877], ["O", 0.4515, 0.3765, 0.5336], ["Ta", 0.6871, 0.2224, 0.2846], ["Er", 0.1998, 0.371, 0.1647], ["O", 0.0719, 0.8017, 0.2311], ["O", 0.7413, 0.384, 0.1392], ["O", 0.8991, 0.7627, 0.9102], ["Er", 0.8163, 0.0498, 0.5644], ["O", 0.3367, 0.2481, 0.0958], ["O", 0.3222, 0.7237, 0.0613], ["O", 0.7959, 0.6625, 0.5068], ["O", 0.6849, 0.2268, 0.7758], ["O", 0.5693, 0.1101, 0.192], ["Er", 0.9143, 0.7818, 0.1025], ["O", 0.7164, 0.1113, 0.4039], ["O", 0.8857, 0.144, 0.9419], ["O", 0.1005, 0.8469, 0.0052], ["O", 0.8647, 0.9041, 0.4672], ["O", 0.8859, 0.5807, 0.0856], ["O", 0.6614, 0.0039, 0.6861], ["Ta", 0.5435, 0.0346, 0.7855], ["O", 0.6595, 0.489, 0.6453], ["Ta", 0.2775, 0.4678, 0.5874], ["O", 0.2918, 0.7652, 0.2939], ["Ta", 0.0415, 0.8789, 0.8268], ["O", 0.9877, 0.3072, 0.2003], ["O", 0.4067, 0.124, 0.8914], ["O", 0.4659, 0.1607, 0.6766], ["O", 0.9098, 0.6395, 0.7205], ["Ta", 0.5753, 0.5883, 0.7421], ["Ta", 0.6209, 0.7086, 0.2614], ["Ta", 0.2235, 0.832, 0.129], ["Ta", 0.9596, 0.1788, 0.0949], ["O", 0.9301, 0.8925, 0.6907], ["Er", 0.263, 0.1435, 0.7459], ["O", 0.5291, 0.2847, 0.3181], ["O", 0.8075, 0.3525, 0.3376], ["O", 0.8248, 0.3995, 0.8983], ["O", 0.7862, 0.7331, 0.2535], ["Ta", 0.1431, 0.4247, 0.8712], ["O", 0.5849, 0.8697, 0.1884], ["Ta", 0.6725, 0.4006, 0.9897], ["O", 0.5639, 0.649, 0.1172]]}, "run_times": ["r²SCAN and HSE06 on the channel's crystal in our DFT code (8 atoms): 8 s on 16 vCPUs (Intel Xeon).", "melt, quench and vibrations of the glass with PET-MAD, 6 runs (96 atoms): 1,854 to 4,961 s each on 4 vCPUs (AMD EPYC).", "r²SCAN relaxation of the glass in our DFT code, 6 runs (96 atoms): 198 to 1,386 s each on 16 vCPUs (Intel Xeon).", "levels of the glass in our DFT code, once with HSE06 and twice with dielectric-dependent PBE0, 6 runs (96 atoms): 283 to 347 s each on 16 vCPUs (AMD EPYC, Intel Xeon).", "melt and quench of the insulator on the channel with PET-MAD, 10 runs (276 atoms): 1,160 to 1,744 s each on 16 vCPUs (AMD EPYC, Intel Xeon).", "r²SCAN relaxation of the stack in our DFT code, 10 runs (372 atoms): 290 to 573 s each on 16 vCPUs (Intel Xeon)."]}